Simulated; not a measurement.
{"formula": "ZrNiAl", "space_group": "Pnma", "property": "Bader charges", "method": {"name": "r²SCAN, with Bader's analysis of the density", "program": "our DFT code", "known_error": "In our tests on over 100 crystals, our DFT code's and VASP's mean charges of an element differed by 0.01 e in the median, and by about 0.3 e at most, in perchlorates, where our DFT code's match a calculation with all the electrons."}, "notes": ["A Bader charge is not an oxidation state: in a salt it's usually smaller, and in an alloy it also counts how the atoms share the space.", "Our own script averages the atoms' charges, and gives any maximum of the density on a bond between two like atoms of a non-metal or metalloid to those atoms.", "Electrons between the atoms, as in an electride, count as an atom's unless the density has a maximum there."], "structure": {"cell": {"a": 6.542, "b": 3.993, "c": 7.311}, "sites": [["Zr", "4c", 0.0178, 0.25, 0.18], ["Ni", "4c", 0.2663, 0.25, 0.8925], ["Al", "4c", 0.1486, 0.25, 0.5671]], "relaxed_in": "r²SCAN", "starting_structure": "a calculated one from the Alexandria database"}, "values": {"mean_charges_e": {"Zr": 1.47, "Ni": -2.63, "Al": 1.16}, "mean_basin_volumes_Å3": {"Zr": 14.7, "Ni": 23.3, "Al": 9.8}}, "ground_state": {"method": "r²SCAN", "program": "our DFT code", "energy_above_hull_meV_per_atom": 48, "magnetic_order": "none"}, "notes_on_the_results": {"notes": ["The remaining notes are on the crystal's structure and ground state.", "The crystal lies 48 meV per atom above another structure of this formula, one from the Materials Project in space group P-62m."]}, "run_times": {"this_property": ["Our DFT code, r²SCAN single point with Bader charges (12 atoms, 450 k-points): 65 s on 4 vCPUs (Intel Xeon)."]}}